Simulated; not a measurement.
{"formula": "Gd3BiO3", "space_group": "C2/m", "property": "electronic permittivity and Born charges", "method": {"name": "HSE06 perturbation theory, with the ions held, on the structure from r²SCAN, in its magnetic order and averaged over that order's domains", "program": "dft", "known_error": "In our tests of HSE06 on 15 magnetic insulators, beside four in which it gave no value or didn't finish, the electronic permittivity was typically 6% from the measured one, and no crystal's mean error was much over 10%, except in two compounds of Eu, whose values were 20 and 51% too high."}, "notes": ["The structure's stability wasn't tested in HSE06.", "The values leave out spin–orbit coupling.", "The remaining notes are on the crystal's structure and ground state.", "r²SCAN can choose the wrong magnetic order, or give one to a crystal that really has none."], "caution": "Some of these results are doubtful; see the notes after them.", "values": {"electronic_permittivity": null, "refractive_index": null, "principal_refractive_indices": null, "birefringence": null, "reflectance_below_the_gap": null, "electronic_polarisability_Å3_per_formula_unit": null, "electronic_permittivity_tensor": null, "born_charges_e": null}, "structure": {"cell": {"a": 13.318, "b": 3.953, "c": 11.896, "beta": 118.63}, "sites": [["Gd", "4i", 0.1212, 0, 0.4404], ["Gd", "4i", 0.1292, 0, 0.9025], ["Gd", "4i", 0.347, 0, 0.7952], ["Bi", "4i", 0.3799, 0, 0.3195], ["O", "4i", 0.0626, 0, 0.1958], ["O", "4i", 0.3104, 0, 0.5912], ["O", "4i", 0.339, 0, 0.9873]], "relaxed_in": "r²SCAN", "starting_structure": "a calculated one from the Materials Project"}, "ground_state": {"method": "r²SCAN", "program": "dft", "energy_above_hull_meV_per_atom": 8, "magnetic_order": "antiferromagnetic"}, "notes_on_the_results": {"notes": ["The numbers that follow are only as calculated, and are too unsure to count as results. The response to a field didn't converge with the k-points of our usual mesh, and a run on a finer one gave no result.", "Electronic permittivity ε∞, with the ions held: 10.32 along b, and from 6.44 to 7.36 in the plane of a and c, with a mean of 8.04. Well below the gap and above the vibrations, the mean gives a refractive index of 2.836, and the birefringence is 0.676.", "Born charges in e, as means over directions, with their range over an element's sites: Gd +4.06 to +4.35, Bi −2.83, O −3.54 to −3.17.", "Where the gap without exact exchange is narrow or closed, as it is here, HSE06's electronic permittivity can be far off.", "The remaining notes are on the crystal's structure and ground state.", "The ground state's band edges weren't searched for again with spin–orbit coupling, so its gap with that may be too wide.", "At its size, the gap in r²SCAN is typically 20 to 40% too narrow, by our tests, and can be under half the real one."]}, "run_times": {"this_property": ["HSE06 single point (28 atoms, 18 k-points, spin-polarised): 61 min on 16 vCPUs (Intel Xeon).", "HSE06 DFPT permittivity and Born charges with their ground state (28 atoms, 18 k-points, spin-polarised): 70 min on 32 vCPUs (AMD EPYC).", "PBEsol single point, 2 runs (28 atoms, spin-polarised): 22 s (18 k-points) and 61 s (90 k-points) on 16 vCPUs (AMD EPYC).", "PBEsol single point with band energies, 2 runs (28 atoms, 90 k-points, spin-polarised): 95 s (bands at 45 k-points) and 3.8 min (bands at 146 k-points) on 16 vCPUs (AMD EPYC).", "HSE06 DFPT permittivity and Born charges with their ground state, out of memory (28 atoms, 60 k-points, spin-polarised): 4.0 h on 32 vCPUs (AMD EPYC).", "Together these used 185 vCPU-hours."]}}